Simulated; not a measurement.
{"formula": "KAl(BH4)4", "space_group": "Fddd", "property": "spin–orbit splittings at the band edges", "method": {"name": "r²SCAN with spin–orbit coupling", "program": "dft", "known_error": "In our tests on 11 semiconductors with no atom heavier than tellurium, r²SCAN's split-off energies were typically 5% under the measured ones (in Carrier and Wei, arXiv:cond-mat/0403409), while its gaps are usually too narrow, and its spin splittings have had only one test against measurement (Sakano et al., arXiv:1205.3005)."}, "notes": ["The bands, and so the gap, were made self-consistent with spin–orbit coupling, with no atom moved.", "The crystal has an inversion, which with time reversal keeps every level twofold, so no band's spins are split.", "Coordinates of k are in the reciprocal axes of the conventional cell.", "The remaining notes are on the crystal's structure and ground state.", "The gap in r²SCAN is typically 20 to 30% too narrow, by our tests."], "structure": {"origin_choice": 2, "cell": {"a": 9.733, "b": 12.135, "c": 14.653}, "sites": [["K", "8a", 0.125, 0.125, 0.125], ["Al", "8b", 0.125, 0.125, 0.625], ["B", "32h", 0.0233, 0.3074, 0.9774], ["H", "32h", 0.0149, 0.0469, 0.8049], ["H", "32h", 0.013, 0.3437, 0.7914], ["H", "32h", 0.0535, 0.0003, 0.6787], ["H", "32h", 0.1116, 0.279, 0.2909]], "relaxed_in": "r²SCAN", "starting_structure": "a calculated one from the Materials Project"}, "values": {"r²SCAN_gap_without_the_coupling_eV": 7.1, "r²SCAN_gap_with_the_coupling_eV": 7.1, "valence_top_at": "near k = (0, 0, 0.5)", "conduction_bottom_at": "near k = (0, 0.83, 0)", "valence_spin_splitting_meV": 0, "valence_spin_splitting_coefficient_α_eV_Å": 0, "conduction_spin_splitting_meV": 0, "conduction_spin_splitting_coefficient_α_eV_Å": 0}, "ground_state": {"method": "r²SCAN", "program": "dft", "energy_above_hull_meV_per_atom": 0, "magnetic_order": "none"}, "notes_on_the_results": {"notes": ["Without the coupling, neither edge is a threefold level that lies clear of the other bands, so no split-off energy is given."]}, "run_times": {"this_property": ["r²SCAN+SOC single point with band energies (44 atoms, 3×3×3 k-mesh, with a search for the band edges over many further k-points): 14 s on 16 vCPUs (AMD EPYC)."]}}